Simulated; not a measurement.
{"property": "binding energies and charge levels of a defect pair", "host": "wurtzite GaN", "formula": "GaN", "space_group": "P6_3mc", "defect": "Fe on a site of Ga next to an interstitial Ga", "symbol": "Fe_Ga–Ga_i", "method": "The defects' values and the gaps are calculated by DFT, and not measured. The main ones are the hybrid HSE06's, with r²SCAN's beside them where those were obtained. The program is the DFT code, a plane-wave PAW code, at 420 eV, with one mean-value k-point in each supercell. In every functional the cell is held at r²SCAN's lattice, and the host's sites and the distances between them are r²SCAN's. At each charge r²SCAN relaxed many starts in the small cell (sites, bonds made or broken, spins and random moves), and the best of those in the main cell. HSE06 then relaxed the best few at the charges that might be stable, with further starts where a carrier might settle on one atom. Charged cells have Kumagai and Oba's correction (Phys. Rev. B 89, 195205), by our own code, with the static permittivity. Band edges are the perfect crystal's in the same functional, a hybrid's from a coarse mesh plus r²SCAN's change to a fine one, and they aren't shifted to the measured gap. As a check of the size, r²SCAN's lowest structures were relaxed again in the large cell. There is no spin–orbit coupling, dispersion term or vibrational energy. Each run's spin is collinear and fixed. Open shells with no net spin were tried only on dangling bonds in a covalent crystal, or where some moments had turned over by themselves. Holes on separate anions were mostly tried only with parallel spins, so their net spin is undecided.", "known_error": "Against 60 measured levels of pairs, most of them in Si and none a deep one in an oxide, this method's HSE06 missed by 0.09 eV on average and by at most 0.42, so close levels or spins may be in the wrong order, and 14 of the 60 came out metastable or at or beyond a band's edge. Against 18 measured binding energies HSE06 missed by 0.21 eV on average and by at most 0.74, nearly always binding too strongly. Other functionals' values weren't checked against measurements. Levels in wide-gap oxides and nitrides are probably less sure, since they move with the share of exact exchange. The large cell moved about 95% of r²SCAN's levels and bindings by 0.09 eV or less, though it tends to move a layered host's further. Searching 61 defects again, with three times the random moves, found a lower state in HSE06 for 5 of them, by 0.2 to 0.5 eV, and at 7 of 183 stable charges.", "definitions": "The two parts are nearest neighbours of their kinds of site, and an interstitial lies beside its partner or on an atom beside it. A binding energy is the separate parts' energy less the pair's, so it's positive where they attract. At a fixed charge the parts share it in the cheapest way that their counted states allow, which may leave a hole (h⁺) or an electron (e⁻) to the crystal. At a given Fermi level each has its own stable charge, and electrons come and go at that level. A neutral defect is the lowest of its neutral state and its charged ones with their carriers given to the crystal, at the band's edge or self-trapped. Each charge has the lowest sites, shape and spin that were found for it, so a level may join states on unlike sites. Levels are thermodynamic. Stable charges, structures and unlabelled values are HSE06's. A level at or just beyond an edge is of a localised state, and may lie inside the real gap, above all where HSE06's is too narrow. Another functional's values are for the same charges, from its own valence band, and may lie outside its own gap. They're left out where no such state was obtained in it, or its lowest isn't counted. A state isn't counted if a carrier has over 30% of its weight spread on the far half of the atoms, so shallow, hydrogen-like levels are missing, and such a donor or acceptor shows as charged across the gap. Nor is one in which the host breaks down at an extreme charge, by joining its anions with more holes than the parts bring or by further atoms leaving their sites, though most that have a milder charge's shape do count, as do most pairs with v_O at +2. Such states weren't searched in full. A state's energy is its cell's less the perfect cell's, with its electrons exchanged at the valence band's top and no reservoir for its atoms. Its nearest atoms are in Å from its middle. An atom's moment is the spin in its share of the cell, which can be a neighbour's dangling bond's. A small v is a vacancy.", "notes_with_values_in_HSE06_unless_they_name_another_method": ["Some of these results are doubtful; see the notes after them."], "band_gap_eV": {"HSE06": 3.2, "r2SCAN": 2.35}, "binding_energies": {"at_fixed_charge": [{"reaction": "Fe_Ga(0) + Ga_i(+3) → Fe_Ga–Ga_i(+3)", "binding_eV": {"HSE06": 1.38, "r2SCAN": 1.56, "r2SCAN_in_the_large_cell": 1.56}}, {"reaction": "Fe_Ga(0) + Ga_i(+2) → Fe_Ga–Ga_i(+2)", "binding_eV": {"HSE06": 3.18, "r2SCAN": 3.0, "r2SCAN_in_the_large_cell": 2.99}}, {"reaction": "Fe_Ga(0) + Ga_i(+1) → Fe_Ga–Ga_i(+1)", "binding_eV": {"HSE06": 3.41, "r2SCAN": 3.34, "r2SCAN_in_the_large_cell": 3.33}}], "by_fermi_level_in_HSE06": [{"fermi_level": "the valence band's top", "reaction": "Fe_Ga(0) + Ga_i(+3) → Fe_Ga–Ga_i(+3)", "binding_eV": {"HSE06": 1.38}}, {"fermi_level": "mid-gap", "reaction": "Fe_Ga(0) + Ga_i(+3) + e⁻ → Fe_Ga–Ga_i(+2)", "binding_eV": {"HSE06": 2.81}}, {"fermi_level": "the conduction band's bottom", "reaction": "Fe_Ga(-1) + Ga_i(+1) → Fe_Ga–Ga_i(+1) + e⁻", "binding_eV": {"HSE06": 2.96}}], "between_neutral_defects_in_HSE06": {"binding_eV": {"HSE06": 3.41}, "with_their_carriers_in_the_crystal": ["Fe_Ga–Ga_i(+1)", "Ga_i(+1)"]}}, "stable_charges_in_HSE06": [3, 2, 1], "charge_transition_levels": [{"transition": "(+3/+2)", "above_valence_band_eV": {"HSE06": 0.17, "r2SCAN": -0.1, "r2SCAN_in_the_large_cell": -0.11}, "below_conduction_band_in_HSE06_eV": 3.03}, {"transition": "(+2/+1)", "above_valence_band_eV": {"HSE06": 1.8, "r2SCAN": 1.17, "r2SCAN_in_the_large_cell": 1.18}, "below_conduction_band_in_HSE06_eV": 1.4}], "parts_alone": {"Fe_Ga": {"stable_charges_in_HSE06": [0, -1], "charge_transition_levels": [{"transition": "(0/-1)", "above_valence_band_eV": {"HSE06": 2.75, "r2SCAN": 2.51, "r2SCAN_in_the_large_cell": 2.51}, "below_conduction_band_in_HSE06_eV": 0.45}]}, "Ga_i": {"stable_charges_in_HSE06": [3, 2, 1], "charge_transition_levels": [{"transition": "(+3/+2)", "above_valence_band_eV": {"HSE06": 1.97, "r2SCAN": 1.33, "r2SCAN_in_the_large_cell": 1.33}, "below_conduction_band_in_HSE06_eV": 1.23}, {"transition": "(+2/+1)", "above_valence_band_eV": {"HSE06": 2.02, "r2SCAN": 1.51, "r2SCAN_in_the_large_cell": 1.51}, "below_conduction_band_in_HSE06_eV": 1.17}]}}, "states": [{"method": "HSE06", "charge": 3, "stable_for_fermi_levels_eV": [0.0, 0.17], "net_spin_μB": 5, "structure": "One Fe lies between the sites, with 6 N at 1.94 to 2.52 Å and 6 Ga at 2.43 to 2.54 Å. Its largest moments, in μB, are 3.83 on Fe, 0.24 on N, 0.24 on N and 0.24 on N.", "energy_eV": {"HSE06": -4478.145}, "of_which_Kumagai_Oba_correction_eV": 1.913, "nearest_atoms": ["Fe 0.00 0.00 0.00", "N -1.54 0.89 0.78", "N 0.00 -1.78 0.78", "N 1.54 0.89 0.78", "Ga -1.74 1.01 -1.36", "Ga 1.75 1.00 -1.36", "Ga 0.00 -2.01 -1.36", "N -1.56 -0.90 -1.76", "N 0.00 1.81 -1.76", "N 1.57 -0.90 -1.76", "Ga 1.73 -1.00 1.57", "Ga -1.73 -1.00 1.57", "Ga 0.00 2.00 1.57"]}, {"method": "HSE06", "charge": 2, "stable_for_fermi_levels_eV": [0.17, 1.8], "net_spin_μB": 4, "structure": "One Fe lies between the sites, with 3 N at 1.95 Å and 6 Ga at 2.45 Å. Its largest moments, in μB, are 3.34 on Fe, 0.15 on N, 0.15 on N and 0.15 on N.", "energy_eV": {"HSE06": -4477.978}, "of_which_Kumagai_Oba_correction_eV": 0.943, "nearest_atoms": ["Fe 0.00 0.00 0.00", "N 0.00 -1.84 0.64", "N -1.60 0.92 0.64", "N 1.60 0.92 0.64", "Ga -1.70 0.98 -1.46", "Ga 1.71 0.98 -1.45", "Ga 1.72 -1.00 1.42", "Ga 0.00 -1.97 -1.46", "Ga -1.73 -1.00 1.42", "Ga 0.00 1.99 1.42", "N 0.00 1.84 -1.93", "N -1.59 -0.92 -1.93", "N 1.59 -0.92 -1.93"]}, {"method": "HSE06", "charge": 1, "stable_for_fermi_levels_eV": [1.8, 3.2], "net_spin_μB": 3, "structure": "One Fe lies between the sites, with 6 N at 2.11 to 2.48 Å and 6 Ga at 2.28 to 2.53 Å. Its largest moments, in μB, are 2.76 on Fe.", "energy_eV": {"HSE06": -4476.181}, "of_which_Kumagai_Oba_correction_eV": 0.304, "nearest_atoms": ["Fe 0.00 0.00 0.00", "N 0.00 1.87 0.97", "N 1.62 -0.93 0.97", "N -1.62 -0.93 0.97", "Ga 1.73 -0.99 -1.11", "Ga 0.00 2.00 -1.11", "Ga -1.73 -0.99 -1.11", "N 0.00 -1.84 -1.64", "N -1.60 0.93 -1.64", "N 1.60 0.93 -1.64", "Ga 0.00 -1.92 1.65", "Ga -1.66 0.96 1.65", "Ga 1.66 0.96 1.65"], "next_state_found": {"method": "HSE06", "higher_by_eV": {"HSE06": 0.16}, "net_spin_μB": 3, "structure": "One Fe lies between the sites, with 3 N at 1.87 to 2.15 Å and 5 Ga at 2.16 to 2.50 Å. Its largest moments, in μB, are 2.74 on Fe."}}, {"method": "HSE06", "charge": 0, "stable_for_fermi_levels_eV": null, "net_spin_μB": 2, "structure": "One Fe lies between the sites, with 3 N at 1.82 to 2.26 Å and 5 Ga at 2.11 to 2.59 Å. Of the host's other atoms, these have drawn apart: N–Ga from 1.95 to 2.64 Å. Its largest moments, in μB, are 1.98 on Fe.", "energy_eV": {"HSE06": -4472.817}, "of_which_Kumagai_Oba_correction_eV": 0}], "search": {"charges_tried": [-1, 0, 1, 2, 3, 4, 5], "r2SCAN_relaxations_in_the_small_cell": 491, "r2SCAN_relaxations_in_the_main_cell": 54, "HSE06_relaxations": 6}, "host_crystal": {"lattice": "relaxed in r²SCAN", "primitive_cell_Å": ["3.1830 0.0000 0.0000", "-1.5915 2.7566 0.0000", "0.0000 0.0000 5.1833"], "atoms_Å": ["Ga 0.0000 1.8377 0.0001", "Ga 1.5915 0.9189 2.5917", "N 0.0000 1.8377 1.9530", "N 1.5915 0.9189 4.5447"], "static_permittivity_in_r2SCAN_xx_yy_zz": [9.6, 9.6, 10.6], "supercells": {"small": {"atoms": 72, "nearest_image_Å": 9.9}, "main": {"atoms": 156, "nearest_image_Å": 12.6, "matrix": [[3, -1, 1], [-2, -3, 2], [1, -2, -2]], "k_point": [0.23, 0.27, 0.25]}, "large": {"atoms": 312, "nearest_image_Å": 16.4}}}, "notes_on_the_results": {"notes_with_values_in_HSE06_unless_they_name_another_method": ["Fe_Ga–Ga_i(+3) is simply an interstitial Fe, since the Ga has taken the site back, so its binding is the gain from that exchange.", "Fe_Ga–Ga_i(+2) is simply an interstitial Fe, since the Ga has taken the site back, so its binding is the gain from that exchange.", "Fe_Ga–Ga_i(+1) is simply an interstitial Fe, since the Ga has taken the site back, so its binding is the gain from that exchange."]}, "run_times": ["search of many r²SCAN relaxations, four at a time, in the small cell, 11 runs (72 to 73 atoms): 1,084 to 4,510 s each on 16 vCPUs (AMD EPYC).", "r²SCAN relaxation, in the main cell, 55 runs: 49 to 620 s each on 8 vCPUs (AMD EPYC, Intel Xeon).", "HSE06 band edges, in the primitive cell (4 atoms): 11 s on 32 vCPUs (AMD EPYC).", "r²SCAN band edges, in the primitive cell, 2 runs (4 atoms): 6 to 9 s each on 32 vCPUs (AMD EPYC).", "HSE06 relaxation, in the main cell, 7 runs: 6 to 22 s each on one H100.", "r²SCAN relaxation, in the large cell: 58 s on 32 vCPUs (AMD EPYC).", "r²SCAN relaxation, in the large cell, 4 runs: 10 to 12 s each on one H100."]}